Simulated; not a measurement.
{"formula": "PbS3", "space_group": "P2_1/m", "property": "lattice thermal conductivity", "of": {"temperature_K": 300}, "method": {"name": "harmonic phonons by finite displacements in r²SCAN+rVV10", "program": "Our DFT code for the forces and phonopy 4.13 for the interpolation, with our own scripts for the force constants and sums", "known_error": "In our tests of r²SCAN, 11 of 136 crystals with a measured structure had an imaginary mode, and in 7 crystals whose lowest mode was at 20i to 73i cm⁻¹, VASP's lay within 9 cm⁻¹ of it."}, "notes": ["Wavevectors q are in the reciprocal axes of the conventional cell.", "The vibrations are calculated without spin–orbit coupling, which can shift them with such heavy atoms.", "The remaining notes are on the crystal's structure and ground state.", "Without spin–orbit coupling, the gap in r²SCAN+rVV10 of a compound of Pb, Bi or Po can be far wider than the real one, as it is in PbTe and Bi₂Te₃."], "caution": "Some of these results are doubtful; see the notes after them.", "values": {"conductivity_W_per_m_K": null}, "structure": {"cell": {"a": 5.619, "b": 4.015, "c": 9.341, "beta": 105.21}, "sites": [["Pb", "2e", 0.1986, 0.25, 0.3607], ["S", "2e", 0.3483, 0.25, 0.861], ["S", "2e", 0.6947, 0.25, 0.9429], ["S", "2e", 0.7241, 0.25, 0.4414]], "relaxed_in": "r²SCAN+rVV10", "starting_structure": "a calculated one from the Alexandria database"}, "ground_state": {"method": "r²SCAN+rVV10", "program": "our DFT code", "energy_above_hull_meV_per_atom": 84, "magnetic_order": "none"}, "notes_on_the_results": {"notes": ["No conductivity was calculated, since the Boltzmann equation needs every phonon to be real.", "There are imaginary modes at 1 of the 9 wavevectors that were calculated. The lowest calculated mode is 21i cm⁻¹ at q = (1/5, 1/5, 1/5). It has 71% of its kinetic energy on S and 29% on Pb. S moves furthest. So the crystal would probably distort at 0 K, unless zero-point motion prevents it. Heat can make such a structure stable, which harmonic phonons can't show."]}, "run_times": {"this_property": ["Our DFT code, r²SCAN+rVV10 single point, 78 runs: from 7 s (8 atoms, 288 k-points) to 85 s (40 atoms, 64 k-points) on 16 vCPUs (AMD EPYC), summing to 36 min.", "Our DFT code, r²SCAN DFPT permittivity and Born charges with their ground state (8 atoms, 180 k-points, further k-points of its own for the field's response): 80 s on 16 vCPUs (AMD EPYC).", "phonopy, phonon spectrum and thermal properties from given force constants (8 atoms): 2 s on 4 vCPUs (AMD EPYC).", "phonopy, phonon density of states from given force constants (8 atoms): 2 s on 4 vCPUs (AMD EPYC).", "Together these used 10 vCPU-hours."]}}